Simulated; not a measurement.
{"material": "amorphous SiO₂/largely crystalline HfO₂ with an oxide layer of 75% Ba and 25% Mg", "family": "dipole layers between amorphous silica and largely crystalline hafnia", "design": {"dopant": "Ba", "codopant": "Mg", "share": 25}, "added_cations_1e14_per_cm2": {"Ba": 5.44, "Mg": 1.81}, "method": "Learned potentials made this structure. NEP89 quenched the two films, and PET-MAD relaxed them, and then, with every mass set to 25 u, melted the middle of the stack at 5000 K, held it at 3200 K for 4.5 ps, cooled it to 1400 K in 9 ps and then to 100 K, and relaxed it. r²SCAN at 500 eV (PAW, Γ point, dipole correction) then relaxed it for up to 12 steps, towards 0.12 eV/Å. Atoms tagged 0 stayed where the potentials put them, and those tagged 2 moved as one body. The undoped stacks' and crystalline oxides' values were calculated beforehand in the DFT code, with the same PAW files. A threshold shift is the vacuum step of a blank, which is the same stack with a layer of HfO₂, less this stack's.", "check_against_measurements": "This method missed its check: for six elements, differences between mean shifts were 0.32 V off, where 0.25 was allowed and predicting no change gives 0.44. That supports a large change's direction, and not its size. The other quantities are unchecked. No measured shift was compared for Ba.", "limits": "There is no silicon channel, gate metal or fixed charge, and the layer was put at the interface by hand. The potentials have no explicit long-range electrostatics. PET-MAD's energies favour large dipoles more than r²SCAN's do, so it probably exaggerates differences between layers. The slab's free faces can set its gap. The melt's height is fixed by an assumed volume for each oxide, which the added thickness mostly repeats.", "note": "This is one small glass. Its step scatters from glass to glass by 0.6 to 1.2 V, depending on the layer, so only the mean of many is a prediction. A state's shares are as the DFT code divides it among the atoms, and another division would give other shares.", "zero_of_the_shifts": "The blank only adds HfO₂ to HfO₂, which should shift nothing, yet its vacuum step lies 0.26 ± 0.05 V from that of the stack with no layer, for an unknown cause. So the zero of these shifts is unsure by about that much, and those from the blank were mostly more negative than the measured ones.", "threshold_shift_of_all_cells_V": {"mean": -1.314, "standard_error": 0.082, "cells": 126, "mean_from_the_stack_with_no_layer": -1.048}, "r2SCAN": {"vacuum_step_hafnia_less_silica_eV": 0.275, "slab_gap_eV": 3.5, "highest_filled_state_shares": {"O": 0.91, "Si": 0.0, "Hf": 0.02, "Ba": 0.05, "Mg": 0.02}, "lowest_empty_state_shares": {"O": 0.69, "Si": 0.24, "Hf": 0.0, "Ba": 0.06, "Mg": 0.0}, "threshold_shift_V": -2.116, "largest_force_left_eV_per_angstrom": 0.074, "dopants": {"Ba": {"effective_coordination_number": 5.41, "oxygen_bond_angstrom": 2.691, "share_of_its_oxygens_on_Si": 0.58, "share_of_its_oxygens_on_Hf": 0.46}, "Mg": {"effective_coordination_number": 4.53, "oxygen_bond_angstrom": 2.065, "share_of_its_oxygens_on_Si": 0.0, "share_of_its_oxygens_on_Hf": 0.88}}, "Si_O_Si_bridges": 43, "oxygens_on_one_Si": 10, "O_O_bonds": 0}, "structure_from_the_learned_potentials": {"cell_angstrom": [10.5, 10.5, 29.0], "elements": "O Si O Si O O Si Si O Si O Si O O O O Si O O O O Si Si O O O Si O O O O O Si O O O O Si O O O O Si O O Si Si Si O O O Si O O Si O O O O O O Si Si O O O O O Si Si Si Si O Hf O O Hf O O O Hf Hf O O O Hf O Hf O Hf O O Hf O O O O Hf O O O O O Hf Hf O O Hf Hf O O Hf Hf O Hf O O Hf O O O O O O O O Hf O Hf O Hf O O O O O O Hf O O O Hf Hf Hf O O Ba Ba O Mg O Ba Mg O O O Ba Ba Ba O", "tags": "0011100001111100010101111001100101010111011010111111001101100000000000111122222221121211112122221211111121212222222221211112222111221212111121111111111111111111", "positions_angstrom": [[10.264, 2.8, 5.328], [2.263, 7.018, 6.873], [4.009, 5.958, 13.178], [5.377, 9.938, 12.522], [4.199, 8.652, 9.746], [3.798, 2.827, 8.118], [10.419, 5.594, 7.368], [8.931, 3.667, 5.837], [3.517, 6.931, 5.87], [5.279, 6.985, 13.234], [4.466, 2.63, 11.005], [3.541, 2.297, 9.648], [8.001, 4.653, 11.946], [3.758, 0.696, 9.581], [2.628, 7.058, 8.453], [5.298, 7.05, 7.693], [6.586, 6.3, 8.286], [5.66, 6.914, 14.811], [7.691, 7.498, 8.351], [8.749, 6.784, 10.613], [1.378, 5.684, 6.689], [9.113, 1.016, 16.854], [4.085, 2.073, 12.585], [9.207, 2.277, 9.785], [0.583, 0.491, 10.668], [4.754, 1.205, 6.176], [3.985, 2.627, 6.513], [5.867, 10.198, 10.92], [8.684, 2.414, 17.565], [5.816, 10.239, 8.147], [1.142, 0.468, 5.958], [6.542, 6.763, 12.24], [9.658, 3.0, 8.398], [2.52, 2.446, 12.817], [2.437, 2.69, 5.965], [1.728, 4.803, 12.181], [10.167, 6.987, 8.145], [7.462, 5.918, 11.175], [2.134, 2.926, 10.182], [4.074, 0.438, 12.629], [7.506, 3.908, 5.051], [1.59, 8.581, 10.445], [4.941, 10.064, 9.581], [3.308, 9.922, 7.268], [0.137, 2.818, 11.877], [5.055, 7.336, 6.106], [0.546, 9.626, 9.824], [9.058, 7.557, 9.217], [6.526, 5.684, 9.808], [8.914, 0.862, 12.072], [9.545, 9.02, 9.709], [2.524, 6.213, 12.475], [1.452, 8.335, 6.364], [1.031, 9.946, 8.365], [2.869, 7.749, 9.885], [7.942, 10.417, 16.54], [5.306, 8.948, 5.882], [3.046, 6.618, 10.985], [9.341, 5.259, 18.371], [5.923, 6.235, 5.241], [10.247, 4.506, 8.55], [1.723, 9.815, 6.943], [6.281, 4.722, 5.812], [6.855, 5.044, 7.301], [4.933, 3.802, 5.884], [8.547, 2.899, 7.22], [9.44, 5.187, 6.147], [0.447, 2.175, 7.813], [0.943, 2.064, 6.244], [4.836, 10.209, 6.841], [1.664, 3.288, 11.709], [9.947, 1.548, 11.111], [2.289, 0.204, 18.361], [0.744, 9.272, 18.54], [0.696, 6.507, 23.886], [0.691, 8.948, 23.948], [9.446, 2.56, 23.525], [2.442, 6.556, 21.927], [4.191, 6.506, 23.884], [2.443, 1.308, 21.943], [2.442, 7.802, 23.516], [2.498, 6.756, 19.809], [5.955, 0.03, 18.443], [9.442, 9.281, 22.134], [0.699, 7.896, 20.017], [5.945, 2.56, 23.525], [2.789, 2.797, 17.994], [5.928, 1.54, 19.832], [9.391, 8.098, 18.278], [4.062, 9.546, 18.467], [5.939, 6.56, 21.926], [7.673, 7.945, 20.094], [0.695, 5.143, 22.409], [2.443, 4.026, 22.128], [7.694, 8.949, 23.949], [0.693, 3.705, 23.944], [0.566, 2.742, 19.465], [9.443, 7.804, 23.518], [7.724, 2.694, 19.954], [4.124, 0.232, 20.223], [4.399, 7.944, 19.79], [6.469, 7.906, 17.814], [4.254, 5.42, 20.311], [9.469, 6.652, 19.844], [4.193, 10.395, 22.425], [8.528, 7.208, 15.473], [9.446, 6.556, 21.93], [6.892, 6.543, 16.309], [7.694, 10.396, 22.428], [5.944, 4.031, 22.13], [7.694, 1.263, 23.902], [2.444, 2.558, 23.526], [0.693, 10.395, 22.426], [9.447, 4.026, 22.126], [7.696, 5.143, 22.407], [0.696, 1.261, 23.902], [4.191, 8.947, 23.946], [9.477, 1.614, 19.872], [4.194, 1.261, 23.901], [5.821, 2.836, 18.176], [2.49, 8.166, 18.292], [9.664, 0.255, 18.26], [0.754, 5.443, 20.241], [5.944, 9.285, 22.138], [7.697, 3.705, 23.94], [5.944, 1.312, 21.943], [5.942, 7.803, 23.516], [0.647, 0.233, 20.317], [7.725, 9.356, 18.594], [2.693, 5.459, 18.275], [4.193, 5.142, 22.409], [2.442, 9.281, 22.134], [7.623, 5.364, 20.23], [9.444, 1.307, 21.944], [4.064, 9.865, 16.498], [7.691, 6.508, 23.88], [4.166, 2.729, 20.182], [4.194, 4.083, 18.698], [7.531, 4.681, 16.316], [7.769, 0.151, 20.235], [4.192, 3.704, 23.942], [7.634, 4.093, 18.342], [2.351, 1.67, 19.761], [6.026, 6.766, 19.787], [10.068, 1.194, 15.598], [0.678, 8.928, 16.513], [5.807, 1.178, 15.858], [2.089, 0.921, 15.894], [6.546, 10.34, 13.514], [0.823, 4.554, 18.222], [5.889, 5.431, 18.178], [8.982, 9.584, 14.062], [10.081, 7.234, 16.64], [1.593, 7.042, 13.437], [5.144, 2.626, 13.603], [4.746, 8.47, 12.818], [9.761, 4.861, 14.427], [7.017, 2.441, 11.664], [2.714, 7.176, 15.824], [0.631, 5.619, 16.334]]}, "structure_after_r2SCAN": {"cell_angstrom": [10.5, 10.5, 29.0], "elements": "O Si O Si O O Si Si O Si O Si O O O O Si O O O O Si Si O O O Si O O O O O Si O O O O Si O O O O Si O O Si Si Si O O O Si O O Si O O O O O O Si Si O O O O O Si Si Si Si O Hf O O Hf O O O Hf Hf O O O Hf O Hf O Hf O O Hf O O O O Hf O O O O O Hf Hf O O Hf Hf O O Hf Hf O Hf O O Hf O O O O O O O O Hf O Hf O Hf O O O O O O Hf O O O Hf Hf Hf O O Ba Ba O Mg O Ba Mg O O O Ba Ba Ba O", "tags": "0011100001111100010101111001100101010111011010111111001101100000000000111122222221121211112122221211111121212222222221211112222111221212111121111111111111111111", "positions_angstrom": [[10.264, 2.8, 5.328], [2.263, 7.018, 6.873], [4.105, 6.035, 13.091], [5.467, 10.031, 12.505], [4.227, 8.673, 9.722], [3.798, 2.827, 8.118], [10.419, 5.594, 7.368], [8.931, 3.667, 5.837], [3.517, 6.931, 5.87], [5.362, 7.078, 13.112], [4.497, 2.681, 10.93], [3.538, 2.307, 9.634], [8.035, 4.693, 11.955], [3.742, 0.704, 9.577], [2.628, 7.058, 8.453], [5.298, 7.05, 7.693], [6.586, 6.3, 8.286], [5.813, 7.028, 14.656], [7.691, 7.498, 8.351], [8.815, 6.756, 10.569], [1.378, 5.684, 6.689], [9.538, 1.45, 16.491], [4.147, 2.171, 12.514], [9.222, 2.288, 9.775], [0.6, 0.503, 10.674], [4.754, 1.205, 6.176], [3.985, 2.627, 6.513], [5.898, 10.265, 10.884], [9.163, 2.83, 17.266], [5.816, 10.239, 8.147], [1.142, 0.468, 5.958], [6.587, 6.874, 12.087], [9.658, 3.0, 8.398], [2.572, 2.488, 12.754], [2.437, 2.69, 5.965], [1.8, 4.854, 12.169], [10.167, 6.987, 8.145], [7.515, 5.932, 11.14], [2.143, 2.961, 10.151], [4.168, 0.544, 12.637], [7.506, 3.908, 5.051], [1.63, 8.594, 10.438], [4.948, 10.094, 9.582], [3.308, 9.922, 7.268], [0.179, 2.874, 11.839], [5.055, 7.336, 6.106], [0.568, 9.631, 9.834], [9.068, 7.572, 9.203], [6.576, 5.643, 9.782], [8.929, 0.952, 12.043], [9.564, 9.029, 9.709], [2.614, 6.273, 12.391], [1.452, 8.335, 6.364], [1.031, 9.946, 8.365], [2.906, 7.767, 9.865], [8.346, 10.856, 16.219], [5.306, 8.948, 5.882], [3.138, 6.58, 10.882], [9.671, 5.741, 17.942], [5.923, 6.235, 5.241], [10.247, 4.506, 8.55], [1.723, 9.815, 6.943], [6.281, 4.722, 5.812], [6.855, 5.044, 7.301], [4.933, 3.802, 5.884], [8.547, 2.899, 7.22], [9.44, 5.187, 6.147], [0.447, 2.175, 7.813], [0.943, 2.064, 6.244], [4.836, 10.209, 6.841], [1.701, 3.349, 11.678], [9.988, 1.596, 11.098], [2.687, 0.524, 17.943], [1.137, 9.619, 18.147], [1.105, 6.903, 23.486], [1.099, 9.345, 23.548], [9.854, 2.957, 23.125], [2.85, 6.952, 21.528], [4.6, 6.902, 23.485], [2.851, 1.705, 21.544], [2.85, 8.198, 23.117], [2.884, 7.095, 19.421], [6.33, 0.382, 18.073], [9.851, 9.677, 21.734], [1.081, 8.28, 19.64], [6.353, 2.957, 23.125], [3.305, 3.063, 17.588], [6.34, 1.904, 19.458], [9.773, 8.51, 17.892], [4.445, 9.874, 18.087], [6.348, 6.956, 21.527], [8.056, 8.34, 19.73], [1.104, 5.54, 22.009], [2.851, 4.423, 21.728], [8.102, 9.345, 23.55], [1.102, 4.102, 23.544], [1.013, 3.124, 19.067], [9.851, 8.201, 23.118], [8.148, 3.074, 19.613], [4.516, 0.611, 19.816], [4.777, 8.313, 19.416], [6.848, 8.258, 17.461], [4.652, 5.801, 19.912], [9.845, 7.08, 19.465], [4.601, 10.792, 22.026], [8.816, 7.444, 15.177], [9.854, 6.953, 21.531], [7.192, 6.782, 16.031], [8.103, 10.793, 22.028], [6.353, 4.428, 21.73], [8.103, 1.66, 23.502], [2.852, 2.955, 23.126], [1.101, 10.792, 22.026], [9.855, 4.423, 21.726], [8.105, 5.539, 22.007], [1.105, 1.658, 23.502], [4.6, 9.343, 23.546], [9.922, 1.993, 19.47], [4.603, 1.657, 23.501], [6.263, 3.199, 17.831], [2.863, 8.489, 17.906], [10.178, 0.674, 17.82], [1.129, 5.828, 19.821], [6.353, 9.681, 21.738], [8.105, 4.102, 23.54], [6.352, 1.709, 21.544], [6.351, 8.199, 23.117], [1.06, 0.609, 19.911], [8.097, 9.72, 18.208], [3.085, 5.775, 17.893], [4.601, 5.539, 22.009], [2.85, 9.678, 21.735], [8.017, 5.749, 19.846], [9.852, 1.704, 21.545], [4.464, 10.109, 16.122], [8.1, 6.905, 23.48], [4.579, 3.111, 19.824], [4.603, 4.42, 18.32], [7.847, 4.917, 15.979], [8.206, 0.541, 19.802], [4.601, 4.1, 23.542], [8.035, 4.457, 18.05], [2.787, 2.008, 19.344], [6.408, 7.152, 19.42], [10.403, 1.686, 15.177], [1.021, 9.22, 16.093], [6.113, 1.521, 15.631], [2.418, 1.007, 15.403], [6.673, 10.448, 13.426], [1.18, 4.913, 17.886], [6.288, 5.789, 17.82], [9.241, 9.737, 13.952], [10.408, 7.457, 16.305], [1.717, 7.228, 13.24], [5.187, 2.817, 13.486], [4.804, 8.568, 12.755], [9.958, 4.803, 14.37], [7.053, 2.509, 11.606], [3.021, 7.38, 15.558], [0.98, 5.842, 16.02]]}, "run_times": ["melt and quench of 2 cells with the learned potential PET-MAD, 64 runs (160 atoms): 1,938 to 5,224 s each on 4 vCPUs (AMD EPYC, Intel Xeon).", "r²SCAN relaxation, 127 runs (160 atoms): 118 to 1,087 s each on 16 vCPUs (AMD EPYC, Intel Xeon).", "HSE06 single point, 4 runs (160 atoms): 480 to 941 s each on 16 vCPUs (AMD EPYC, Intel Xeon)."]}